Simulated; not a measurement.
{"formula": "V2ZnAl", "space_group": "P4/mmm", "property": "optical response and colour of a metal", "method": {"name": "r²SCAN", "program": "dft", "known_error": "In our tests on 21 metals, its reflectance near 633 nm missed the measured one by 4 percentage points in the median, but by 19 to 28 in copper, TiN and AuAl₂, and in an earlier test by 38 in VN."}, "notes": ["The spectrum is that of independent particles, without local fields or spin–orbit coupling. The free electrons' damping isn't calculated, but taken as 0.1 eV. The transitions between bands are smeared by 0.1 eV, and their lifetimes, which would smooth peaks and dips, are left out.", "A reflectance is a flat surface's at normal incidence, and the colour is that of its mirror reflection in daylight. They and ε are means over polarisations. The film is free-standing and has that mean ε, and the sunlight is AM1.5G. The sphere is far smaller than the wavelength, and a value for a range is a mean over photon energy.", "These are the figures of the magnetic order that is given, and can change much with that order. The plasma energy and colour can be far off if the moments are false.", "The lowest plasmon is taken as the first energy at which ε₁ rises through zero with an ε₂ under 2, or under 5 if that zero is sharp. The strongest peak of energy loss can lie far higher. Over 8 eV ε₁ often grazes zero, so the plasmon can be many eV wide, and another zero could have counted. Its energy hasn't been tested against measurement.", "The remaining notes are on the crystal's structure and ground state.", "r²SCAN can give a metal moments that are too large, or that the real one lacks, and can choose the wrong order.", "r²SCAN's large moments on V made several metals' volumes over 5% too large in our tests."], "values": {"unscreened_plasma_energy_of_free_electrons_eV": 3.33, "least_unscreened_plasma_energy_over_polarisations_eV": 2.84, "polarisation_of_plasmon_and_onset": "across c", "lowest_plasmon_eV": 16.75, "interband_onset_eV": null, "reflectance_percent": {"450 nm": 59, "550 nm": 56, "633 nm": 54, "650 nm": 55}, "permittivity_at_633_nm": {"ε1": 11, "ε2": 27}, "interband_ε2": {"0.5 eV": 23, "0.75 eV": 8.7, "1 eV": 15, "1.25 eV": 20, "1.5 eV": 20, "2 eV": 27, "3 eV": 20, "5 eV": 7.2}, "colour_CIELAB": {"L*": 79, "a*": -1, "b*": -3, "C*": 3}, "sunlight_absorbed_by_an_opaque_piece_percent": 46, "daylight_through_a_10_nm_film_percent": 15, "width_of_hyperbolic_range_eV": 0.0, "absorption_of_a_small_sphere_in_water_um2_per_um3": {"400 to 700 nm": 9.6, "700 to 1350 nm": 2.9}, "mean_interband_ε2_from_800_to_2500_nm": 17}, "structure": {"cell": {"a": 2.666, "c": 8.027}, "sites": [["V", "2g", 0, 0, 0.2525], ["Zn", "1c", 0.5, 0.5, 0], ["Al", "1d", 0.5, 0.5, 0.5]], "relaxed_in": "r²SCAN", "starting_structure": "a calculated one from the Alexandria database"}, "ground_state": {"method": "r²SCAN", "program": "dft", "energy_above_hull_meV_per_atom": 0, "magnetic_order": "antiferromagnetic"}, "notes_on_the_results": {"notes": ["The free electrons' plasma energy is 3.33 eV (3.5 across c and 2.8 along c). The plasmon is given for light polarised across c, where the crystal conducts best. That polarisation's ε₁ first rises through zero at 0.74 eV, but with an ε₂ of 13 that is too damped to count as a plasmon. The lowest zero that is sharp, or has little loss, is the plasmon at 16.75 eV.", "Up to 8 eV, the mean ε₂ of the transitions between bands has local peaks of 23 at 0.5 eV, 31 at 1.8 eV and 9.6 at 6.4 eV. For light polarised across c, the ε₂ of the transitions between bands is already over 1 at 0.3 eV, the lowest energy that is looked at, so no onset is given. A clear window, in which it stays under 1 just above the plasmon, is looked for only where the plasmon lies under 5 eV.", "The absorption of a small sphere of it in water has no strong, clear peak between 0.5 and 5 eV, but rises to 63 μm² per μm³ by 5 eV. The sphere's plasmon needs ε₁ near −3.5 and a small ε₂.", "From 5.65 eV to 6.21 eV, ε₁ is negative for one polarisation and positive for another, and that is the widest of several such stretches. But to count as hyperbolic it has to be larger in size than ε₂ in both, and no such range is 0.05 eV wide. Within that stretch it comes nearest at 5.92 eV, where ε is 1.6 + 9.3i across c and −0.65 + 6.0i along c."]}, "run_times": {"this_property": ["r²SCAN single point with independent-particle optics (8 atoms, 768 k-points, 192-point k-mesh for the optics, 98 bands, k·p interpolation between the k-points, spin-polarised): 63 s on 4 vCPUs (AMD EPYC)."]}}